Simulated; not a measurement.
{"formula": "BiAlO3", "space_group": "R-3c", "property": "elastic stiffness", "method": {"name": "r²SCAN, from the stresses under small strains with the atoms relaxed, at 0 K", "program": "dft", "known_error": "In our tests of r²SCAN on semiconductors and insulators without moments, the bulk modulus was typically 6% from the measured one (167 crystals), and the shear modulus 4%, mostly too high (57)."}, "notes": ["The values leave out spin–orbit coupling.", "The remaining notes are on the crystal's structure and ground state.", "With spin–orbit coupling a gap in r²SCAN is usually too narrow, so it needn't be nearer the real one than the gap without."], "caution": "Some of these results are doubtful; see the notes after them.", "values": {"bulk_modulus_GPa": null, "shear_modulus_GPa": null, "young_modulus_GPa": null, "poisson_ratio": null, "elastically_stable": null, "elastic_constants_GPa": null, "density_g_per_cm3": 8.77}, "measured": ["Measured on BiAlO3 (perovskite, R3c): density 8.201 g/cm³ (from unit-cell volume)."], "structure": {"cell": {"a": 5.361, "c": 12.957}, "sites": [["Bi", "6a", 0, 0, 0.25], ["Al", "6b", 0, 0, 0], ["O", "18e", 0.4424, 0, 0.25]], "relaxed_in": "r²SCAN", "starting_structure": "a calculated one from the Open Quantum Materials Database"}, "ground_state": {"method": "r²SCAN", "program": "dft", "energy_above_hull_meV_per_atom": 83, "magnetic_order": "none"}, "notes_on_the_results": {"notes": ["A strain of about 1% moves atoms by up to 0.21 Å, too far for the stresses to be taken as linear in it, so there are no reliable elastic constants. The crystal is very soft along that motion, or unstable. Atoms of the site O move furthest, one of them roughly along [11−1], under the strain ε₃ = +1%, ε₄ = +0.7%, ε₅ = −1.3% (x along a and y in the plane of a and b).", "A linear fit to the stresses all the same gives, in GPa, C₁₁ = 311, C₁₂ = 199, C₁₃ = 77.3, C₃₃ = 289, C₄₄ = 102, C₁₄ = 57.3 (atoms relaxed under strains of about 1%, x along a and y in the plane of a and b). Hill's mean of those gives a bulk modulus of 177 GPa and a shear modulus of 62.5 GPa. These numbers may be far off, and don't count as results.", "The remaining notes are on the crystal's structure and ground state.", "Another structure of this formula, one built by analogy with a form of BiGaO₃, in space group Pcca, lies 37 meV per atom below the crystal.", "Another structure of this formula, a measured one (COD 4002369) in space group R3c, lies 30 meV per atom below the crystal.", "Without spin–orbit coupling, a wide gap in r²SCAN of an oxide of Bi is typically within about 10% of the measured edge of absorption."]}, "run_times": {"this_property": ["r²SCAN relaxation in a fixed cell for the elastic constants, 4 runs (10 atoms, 6×6×6 k-mesh): from 16 s to 26 s (both of those: 7 steps) on 16 vCPUs (Intel Xeon), summing to 78 s."]}}